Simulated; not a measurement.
{"formula": "TlOs(SO4)2", "space_group": "C2/m", "property": "orbital make-up of the electronic states", "method": {"name": "r²SCAN, with Löwdin's projections of the states", "program": "our DFT code", "known_error": "In our tests on 61 crystals, our DFT code and VASP agreed within 0.05 eV on a centre and 1 point on a share nine times in ten, but another choice of orbitals often changes a share by 10 to 60% of itself, and typically moves a centre by 0.1 eV, or by 0.3 for an early metal's d and 0.7 for a metal's p."}, "notes": ["Our DFT code projects the states on free atoms' orbitals, made orthogonal by Löwdin's method, and our own script averages over energy, so counts and shares are approximate.", "A shell's centre is the mean energy of the middle 80% of its filled states, over all its element's atoms, and its marks are the means around their 10% and 90% points. Its count includes its share of the bonds, so a formally empty shell has one too.", "Energies are from the valence-band top, and states are counted down to −12 eV, or −17 for Tl 6s. A shell may have gaps between its marks, so its centre is a mean and needn't be a level. Weight in a distant band can pull a mark far out, and the centre too.", "The shares of the highest filled and the lowest empty state are means over any states that are degenerate with them. Those within 0.3 eV can differ, since a flatter band nearby can outweigh that state.", "The rest of the states lies in shells that aren't named, such as most elements' outer s, or in no orbital, as between the atoms. Most metals' empty p shells aren't projected on, so their neighbours' counts and shares take in part of that weight.", "These states are calculated without spin–orbit coupling, which would split Os 5d and Tl 6p.", "The remaining notes are on the crystal's structure and ground state.", "The magnetic orders were compared without spin–orbit coupling, which is strong on Os, and can change which is lowest.", "r²SCAN can choose the wrong magnetic order, or give one to a crystal that really has none."], "caution": "Some of these results are doubtful; see the notes after them.", "structure": {"cell": {"a": 8.133, "b": 5.194, "c": 8.259, "beta": 95.51}, "sites": [["Tl", "2a", 0, 0, 0], ["Os", "2c", 0, 0, 0.5], ["S", "4i", 0.3796, 0, 0.6914], ["O", "4i", 0.255, 0, 0.5504], ["O", "4i", 0.3187, 0, 0.8503], ["O", "8j", 0.0092, 0.2683, 0.3204]], "relaxed_in": "r²SCAN", "starting_structure": "a calculated one from the Alexandria database"}, "values": {"filled_shells": {"Tl 6s": {"electrons_per_atom": 2.0, "centre_eV": -4.25, "lower_mark_eV": -6.9, "upper_mark_eV": -3.1}, "Tl 6p": {"electrons_per_atom": 0.4, "centre_eV": -5.94, "lower_mark_eV": -8.8, "upper_mark_eV": -3.0}, "Os 5d": {"electrons_per_atom": 5.9, "centre_eV": -2.1, "lower_mark_eV": -7.9, "upper_mark_eV": -0.2}, "S 3p": {"electrons_per_atom": 1.2, "centre_eV": -8.92, "lower_mark_eV": -10.2, "upper_mark_eV": -5.3}, "O 2p": {"electrons_per_atom": 4.6, "centre_eV": -5.62, "lower_mark_eV": -9.4, "upper_mark_eV": -3.3}}, "shares_within_0.3_eV_of_the_valence_band_top_percent": {"Os 5d": 77, "O 2p": 20, "S 3p": 1, "the rest": 2}, "shares_within_0.3_eV_of_the_conduction_band_bottom_percent": {"Os 5d": 79, "O 2p": 17, "S 3p": 1, "Tl 6p": 1, "the rest": 2}, "shares_of_the_highest_filled_state_percent": {"Os 5d": 73, "O 2p": 25, "the rest": 2}, "shares_of_the_lowest_empty_state_percent": {"Os 5d": 79, "O 2p": 16, "S 3p": 2, "Tl 6p": 1, "the rest": 2}}, "ground_state": {"method": "r²SCAN", "program": "our DFT code", "energy_above_hull_meV_per_atom": 39, "magnetic_order": "antiferromagnetic"}, "notes_on_the_results": {"notes": ["What a shell has below the lowest energy that is counted, as in the 2s bands of N, O and F, is left out, so its count can be short. That limit may run through a band here, so the marks and centres of S 3p may depend on it.", "The remaining notes are on the crystal's structure and ground state.", "Without a U, the gap in r²SCAN of a compound with moments on an open d shell can be several times too narrow."]}, "run_times": {"this_property": ["Our DFT code, r²SCAN single point with density of states (24 atoms, 96 k-points, 588-point k-mesh for the density of states, spin-polarised): 3.1 min on 16 vCPUs (Intel Xeon)."]}}